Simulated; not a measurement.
{"formula": "Y2Si(PO4)2(P2O7)", "space_group": "P2_12_12", "property": "band gap under pressure", "method": {"name": "r²SCAN, from cells of slightly less and more volume with the shape and atoms relaxed, at 0 K", "program": "dft", "known_error": "In our tests of r²SCAN on nine mostly stiff crystals without moments, the gap's dE/d ln V was on average 1.0 eV from the measured one and its dE/dP 7 meV per GPa, though a soft crystal's error per GPa can be many times that."}, "notes": ["The remaining notes are on the crystal's structure and ground state.", "The gap in r²SCAN is typically 20 to 30% too narrow, by our tests."], "caution": "Some of these results are doubtful; see the notes after them.", "structure": {"cell": {"a": 7.008, "b": 16.356, "c": 5.461}, "sites": [["Y", "4c", 0.0938, 0.2837, 0.1324], ["Si", "2a", 0, 0, 0.5374], ["P", "4c", 0.088, 0.1692, 0.686], ["P", "4c", 0.1349, 0.4273, 0.6507], ["O", "2b", 0, 0.5, 0.5707], ["O", "4c", 0.0717, 0.0726, 0.7176], ["O", "4c", 0.0773, 0.7922, 0.8308], ["O", "4c", 0.0871, 0.1856, 0.4153], ["O", "4c", 0.093, 0.3981, 0.9033], ["O", "4c", 0.1226, 0.3656, 0.4512], ["O", "4c", 0.1645, 0.97, 0.3504], ["O", "4c", 0.2354, 0.6986, 0.1749]], "relaxed_in": "r²SCAN", "starting_structure": "a calculated one from the Materials Project"}, "values": {"gap_slope_with_pressure_meV_per_GPa": 54.0, "gap_slope_with_log_volume_eV": -2.53, "least_direct_gap_slope_with_log_volume_eV": null, "hydrostatic_bulk_modulus_GPa": 46.9}, "ground_state": {"method": "r²SCAN", "program": "dft", "energy_above_hull_meV_per_atom": 11, "band_gap_eV": 6.42, "magnetic_order": "none"}, "notes_on_the_results": {"notes": ["With 2% less and more volume (steps of 0.02 in ln V), and the shape and atoms relaxed, the pressure changes by +0.92 and −0.95 GPa, which is a bulk modulus of 46.9 GPa. Each 1% of volume changes a by 0.20%, b by 0.14% and c by 0.65%.", "The r²SCAN gap changes by +48 meV when squeezed and by −53 meV when stretched, so dE/d ln V is −2.53 eV and dE/dP is 54.0 meV per GPa.", "The least direct gap changes by +55 meV when squeezed and by −89 meV when stretched. Those make no single slope. The squeezed side alone gives a dE/d ln V of −2.76 eV and the stretched side −4.43, and neither counts as a result.", "Its elastic constants didn't settle whether the structure is mechanically stable, and these results are for it with its symmetry kept."]}, "run_times": {"this_property": ["r²SCAN relaxation in a fixed cell, 8 runs (44 atoms, 72 k-points): from 59 s (3 steps) to 2.2 min (7 steps) on 16 vCPUs (AMD EPYC), summing to 12 min.", "r²SCAN single point with band energies, 3 runs (44 atoms, 18 k-points): from 25 s to 34 s (both of those: bands at 29 k-points) on 16 vCPUs (AMD EPYC), summing to 89 s.", "Together these used 3.7 vCPU-hours."]}}